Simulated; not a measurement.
{"series": "Planar faults in CoSi2 (fluorite)", "what_changes": "the fault", "about": "These values are gathered from the members' own records, and the series may have further members that aren't given here. A pair of members is compared in the methods that have both. The methods disagree on it if two put it in opposite orders, each by more than any stated margin, and it's otherwise too close to tell if one is within that margin. Signs are counted likewise. A percentage is null where the mean size is within the margin. Agreement between methods doesn't show that they're right.", "quantities": [{"quantity": "the specific resistance at 300 K, in fΩ m²", "methods_and_checks": ["Plane-wave DFT, of a sharp fault that r²SCAN relaxed. A resistance is from the Landauer transmission, and leaves out the perfect crystals' ballistic one. We found no usable measurement of the resistance of a boundary or fault in such a compound. On elemental metals' clean boundaries this method missed its lab check, as in earlier studies, since real polycrystals resisted up to several times as much. These energies haven't been compared with measurements."], "members": [{"member": "Co-rich antiphase boundary on (1 1 1), with the vector 1/2[1 0 0]", "r²SCAN": 1.48, "PBEsol": 1.45, "LAK": 1.51}, {"member": "Si-rich antiphase boundary on (1 1 1), with the vector 1/2[1 0 0]", "r²SCAN": 0.841, "PBEsol": 0.758, "LAK": 0.933}, {"member": "antiphase boundary on (0 0 1), with the vector 1/2[1 0 0]", "r²SCAN": 1.25, "PBEsol": 1.18, "LAK": 1.33}, {"member": "antiphase boundary on (0 1 1), with the vector 1/2[1 0 0]", "r²SCAN": 1.28, "PBEsol": 1.27, "LAK": 1.3}], "agreement": {"margin": 0.05, "all methods": {"on_each_member's_sign": {"agree": 4, "disagree": 0}, "on_each_pair's_order": {"agree": 5, "disagree": 0, "too_close_to_tell": 1}}, "PBEsol against r²SCAN": {"on_each_member's_sign": {"agree": 4, "disagree": 0}, "on_each_pair's_order": {"agree": 5, "disagree": 0, "too_close_to_tell": 1}, "mean_difference": -0.0483, "mean_absolute_difference_as_percent_of_the_mean_size": 4.0, "mean_absolute_difference_in_changes_between_members_as_percent_of_their_mean_size": 13.3}, "LAK against r²SCAN": {"on_each_member's_sign": {"agree": 4, "disagree": 0}, "on_each_pair's_order": {"agree": 5, "disagree": 0, "too_close_to_tell": 1}, "mean_difference": 0.0555, "mean_absolute_difference_as_percent_of_the_mean_size": 4.6, "mean_absolute_difference_in_changes_between_members_as_percent_of_their_mean_size": 13.7}}}, {"quantity": "the energy, in J/m²", "methods_and_checks": ["Plane-wave DFT, of a sharp fault that r²SCAN relaxed. A resistance is from the Landauer transmission, and leaves out the perfect crystals' ballistic one. We found no usable measurement of the resistance of a boundary or fault in such a compound. On elemental metals' clean boundaries this method missed its lab check, as in earlier studies, since real polycrystals resisted up to several times as much. These energies haven't been compared with measurements."], "members": [{"member": "antiphase boundary on (0 0 1), with the vector 1/2[1 0 0]", "r²SCAN": 0.661, "PBEsol": 0.594, "RPBE": 0.609}, {"member": "antiphase boundary on (0 1 1), with the vector 1/2[1 0 0]", "r²SCAN": 0.376, "PBEsol": 0.313, "RPBE": 0.344}], "agreement": {"margin": 0.02, "all methods": {"on_each_member's_sign": {"agree": 2, "disagree": 0}, "on_each_pair's_order": {"agree": 1, "disagree": 0}}, "PBEsol against r²SCAN": {"on_each_member's_sign": {"agree": 2, "disagree": 0}, "on_each_pair's_order": {"agree": 1, "disagree": 0}, "mean_difference": -0.065, "mean_absolute_difference_as_percent_of_the_mean_size": 12.5, "mean_absolute_difference_in_changes_between_members_as_percent_of_their_mean_size": 1.4}, "RPBE against r²SCAN": {"on_each_member's_sign": {"agree": 2, "disagree": 0}, "on_each_pair's_order": {"agree": 1, "disagree": 0}, "mean_difference": -0.042, "mean_absolute_difference_as_percent_of_the_mean_size": 8.1, "mean_absolute_difference_in_changes_between_members_as_percent_of_their_mean_size": 7.0}}}]}